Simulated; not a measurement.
{"formula": "Au2SeBr6", "space_group": "C2/c", "property": "electric field gradients and quadrupole couplings", "method": {"name": "r²SCAN+rVV10", "program": "dft", "known_error": "These runs use's own PAW data, which differ from the ground state's."}, "notes": ["The gradients are for atoms at rest. Vzz is the tensor's principal value of largest size. A coupling is the size of eQVzz/h, for the isotope's tabulated quadrupole moment Q (Stone, IAEA, INDC(NDS)-0833, 2021). A site's number counts its element's sites in the structure's order.", "Spin–orbit coupling is left out, which can move the gradients at and beside Au. In our tests it moved some heavy elements' by next to nothing, and Bi's in Bi₂Se₃ by over half.", "The remaining notes are on the crystal's structure and ground state.", "In our tests on compounds of Rh, Ir, Pd, Pt or Au with oxygen or a halogen, the gap in r²SCAN+rVV10 was typically 30 to 50% narrower than HSE06's, which may itself be too wide.", "With spin–orbit coupling a gap in r²SCAN+rVV10 is usually too narrow, so it needn't be nearer the real one than the gap without."], "caution": "Some of these results are doubtful; see the notes after them.", "values": {"sites": {"Au": {"Vzz_1e21_V_per_m2": -30.2, "asymmetry": 0.27, "Vzz_axis": "towards a neighbouring Br", "isotope": "197Au", "quadrupole_coupling_size_MHz": 399, "highest_NQR_line_MHz": 202}, "Se": {"Vzz_1e21_V_per_m2": -3.86, "asymmetry": 0.97}, "Br1": {"Vzz_1e21_V_per_m2": 73.5, "asymmetry": 0.01, "isotope": "79Br", "quadrupole_coupling_size_MHz": 549, "highest_NQR_line_MHz": 274}, "Br2": {"Vzz_1e21_V_per_m2": 37.4, "asymmetry": 0.95, "isotope": "79Br", "quadrupole_coupling_size_MHz": 279, "highest_NQR_line_MHz": 159}, "Br3": {"Vzz_1e21_V_per_m2": -42.4, "asymmetry": 0.29, "isotope": "79Br", "quadrupole_coupling_size_MHz": 316, "highest_NQR_line_MHz": 160}}}, "structure": {"cell": {"a": 12.924, "b": 13.108, "c": 6.342, "beta": 93.96}, "sites": [["Au", "8f", 0.1139, 0.0019, 0.3422], ["Se", "4e", 0, 0.4067, 0.25], ["Br", "8f", 0.1136, 0.2856, 0.1041], ["Br", "8f", 0.1209, 0.4302, 0.5927], ["Br", "8f", 0.1244, 0.1412, 0.5983]], "relaxed_in": "r²SCAN+rVV10", "starting_structure": "a calculated one from the Alexandria database"}, "ground_state": {"method": "r²SCAN+rVV10", "program": "dft", "energy_above_hull_meV_per_atom": 88, "magnetic_order": "none"}, "notes_on_the_results": {"notes": ["By Löwdin's projections in the DFT code, Au's d orbitals hold 9.75 electrons, and dxy + dx²−y² − (dxz + dyz)/2 − dz² is +0.20, with z along the axis of Vzz. These counts move charge from anions to cations, so they compare only between sites with like neighbours, and to about 0.03 electron. A positive imbalance makes Vzz more positive, but uneven p orbitals, which aren't counted, often outweigh it.", "The gradient at Au is less sure than the known error says. Those of linear gold(I) were 11 to 38% too small, and those of square-planar gold(III) up to 1.9 mm/s off, most of all where the measured one is near zero.", "Where the asymmetry is near 1, Vzz's sign and axis say little.", "The remaining notes are on the crystal's structure and ground state.", "The crystal's relaxation moved far from the starting structure."]}, "run_times": {"this_property": ["r²SCAN+rVV10 single point with electric field gradients (18 atoms, 72 k-points): 82 s on 4 vCPUs (Intel Xeon).", "r²SCAN+rVV10 single point (18 atoms, 72 k-points): 28 s on 16 vCPUs (Intel Xeon).", "Together these used 13 vCPU-minutes."]}}